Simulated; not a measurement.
{"formula": "MgNiRhGe", "space_group": "F-43m", "property": "optical response and colour of a metal", "method": {"name": "r²SCAN", "program": "dft", "known_error": "In our tests on 21 metals, its reflectance near 633 nm missed the measured one by 4 percentage points in the median, but by 19 to 28 in copper, TiN and AuAl₂, and in an earlier test by 38 in VN."}, "notes": ["The spectrum is that of independent particles, without local fields or spin–orbit coupling. The free electrons' damping isn't calculated, but taken as 0.1 eV. The transitions between bands are smeared by 0.1 eV, and their lifetimes, which would smooth peaks and dips, are left out.", "A reflectance is a flat surface's at normal incidence, and the colour is that of its mirror reflection in daylight. They and ε are means over polarisations. The film is free-standing and has that mean ε, and the sunlight is AM1.5G. The sphere is far smaller than the wavelength, and a value for a range is a mean over photon energy.", "The lowest plasmon is taken as the first energy at which ε₁ rises through zero with an ε₂ under 2, or under 5 if that zero is sharp. The strongest peak of energy loss can lie far higher. Over 8 eV ε₁ often grazes zero, so the plasmon can be many eV wide, and another zero could have counted. Its energy hasn't been tested against measurement."], "values": {"unscreened_plasma_energy_of_free_electrons_eV": 5.65, "lowest_plasmon_eV": 18.1, "interband_onset_eV": null, "reflectance_percent": {"450 nm": 40, "550 nm": 44, "633 nm": 45, "650 nm": 45}, "permittivity_at_633_nm": {"ε1": 0.8, "ε2": 13}, "interband_ε2": {"0.5 eV": 41, "0.75 eV": 16, "1 eV": 11, "1.25 eV": 10, "1.5 eV": 9.9, "2 eV": 12, "3 eV": 11, "5 eV": 7.4}, "colour_CIELAB": {"L*": 72, "a*": -1, "b*": 4, "C*": 4}, "sunlight_absorbed_by_an_opaque_piece_percent": 44, "daylight_through_a_10_nm_film_percent": 35, "absorption_of_a_small_sphere_in_water_um2_per_um3": {"400 to 700 nm": 19, "700 to 1350 nm": 9.7}, "mean_interband_ε2_from_800_to_2500_nm": 15}, "structure": {"cell": {"a": 5.972}, "sites": [["Mg", "4a", 0, 0, 0], ["Ni", "4c", 0.25, 0.25, 0.25], ["Rh", "4d", 0.75, 0.75, 0.75], ["Ge", "4b", 0.5, 0.5, 0.5]], "relaxed_in": "r²SCAN", "starting_structure": "a calculated one from the Open Quantum Materials Database"}, "ground_state": {"method": "r²SCAN", "program": "dft", "energy_above_hull_meV_per_atom": 127, "magnetic_order": "none"}, "notes_on_the_results": {"notes": ["The mean ε₁ first rises through zero at 1.72 eV, but with an ε₂ of 12 that is too damped to count as a plasmon. The lowest zero that is sharp, or has little loss, is the plasmon at 18.10 eV.", "Up to 8 eV, the mean ε₂ of the transitions between bands has local peaks of 12 at 2.0 eV and 11 at 7.4 eV. It is already over 1 at 0.3 eV, the lowest energy that is looked at, so no onset is given. A clear window, in which it stays under 1 just above the plasmon, is looked for only where the plasmon lies under 5 eV.", "The absorption of a small sphere of it in water has no strong, clear peak between 0.5 and 5 eV, but rises to 53 μm² per μm³ by 5 eV. The sphere's plasmon needs ε₁ near −3.5 and a small ε₂."]}, "run_times": {"this_property": ["r²SCAN single point with independent-particle optics (4 atoms, 10×10×10 k-mesh, 59 bands, k·p interpolation between the k-points): 45 s on 4 vCPUs (Intel Xeon)."]}}